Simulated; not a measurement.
{"material": "A free film of anatase (I4₁/amd) TiO2 with (100) faces, 8 layers of cations thick, in a 2×1 cell, at its crystal's own lattice, with 10 × (H2O taken up) on each face of the cell", "series": ["A free film of anatase (I4₁/amd) TiO2 with (100) faces, 8 layers of cations thick, in a 2×1 cell, at its crystal's own lattice, with n × (H2O taken up) on each face of the cell. What changes is the number n.", "A free film of anatase (I4₁/amd) TiO2 with (100) faces, 8 layers of cations thick, in a 2×1 cell, at its crystal's own lattice, with both faces ended alike. What changes is the ending."], "method": "Plane-wave PAW DFT in VASP 6.6.1, with static nuclei and a 600 eV cutoff, on a neutral periodic film of Ti32O84H40 with 14 Å of vacuum and a dipole correction. It was cut from the crystal's r²SCAN+rVV10 structure (indexed on a cell of 3.775, 3.775 and 9.530 Å at 90.0°, 90.0° and 90.0°), with a face of 7.549 × 9.530 Å at 90.0°. Energies are on a 2×1 k-mesh that is shifted off Γ. Levels are on a 2×2 one with Γ, which can miss a band's edge, and so are HSE06's energies, as differences from r²SCAN+rVV10's. One-shot HSE06 is HSE06's energy and levels on r²SCAN+rVV10's orbitals, without self-consistency. There is no vibrational energy, substrate or electrode. The learned potential PET-MAD, with an electrostatic term of ours, relaxed 488 arrangements of a face on 1 cut of the crystal, with the inside held, and then 48 whole films. With its steps, r²SCAN+rVV10 relaxed 6 structures, and this is the lowest that keeps the phase. The others ended +0.01, +0.09, +0.10, +0.13 and +0.13 eV from it. No larger cell was searched, and no other phase unless the film fell into it. Its cations were cut only as they can be in the face's smallest cell. Every atom was free, with no symmetry. The other functionals' values are single points on that structure and on its crystal's. By our own marks, a film keeps its phase if at most a twentieth of its middle layers' bonds break, as few are new, and as vectors they lie within 0.35 Å of the crystal's on average. A bond that moves by over 1.2 Å counts as broken.", "known_errors": ["r²SCAN+rVV10's adsorption energies of water, with no vibrations, against 10 heats measured on oxides' powders: 39% off on average (our mark is 25%), and 10 are too large in size; the changes between them are 59% off (mark 50%), and 26 of 33 go the right way. This missed our marks.", "r²SCAN+rVV10's adsorption energies of water and ammonia, with no vibrations, against 6 from thermal desorption off single faces of TiO2 and MgO: 24% off on average (our mark is 25%), and 5 are too large in size; the changes between them are 40% off (mark 50%), and 6 of 6 go the right way. This met our marks.", "r²SCAN+rVV10's surface energies with water, against 7 measured on powders: 62% off on average (our mark is 25%), and 0 are too large in size; the changes between them are 92% off (mark 50%), and 13 of 17 go the right way. This missed our marks.", "The crystals' ionisation energies in HSE06, one-shot or self-consistent, against 9 from photoemission on oxides and GaN: 7% off on average (our mark is 10%), and 3 are too large in size; the changes between them are 71% off (mark 50%), and 24 of 27 go the right way. This missed our marks.", "A search with twice the effort, from another seed, found a lower form, by over 0.02 J/m², in 3 of 34 films with an ending or moved ions that keep their phase. The largest gain was 0.09 J/m², or 8% of their mean surface energy.", "The records give the forms so found, but a film with no such start may have missed as much.", "With hydrogen on the faces, the levels depend on which of several nearly tied arrangements is lowest. In 33 of our first 94 watered films with several forms, those within 0.1 eV of each other differed by over 0.5 eV in the vacuum's step, and by up to 1.9 eV, or 30% of an ionisation energy.", "In PBEsol, Quantum ESPRESSO's energies for each area differ from VASP's by 1.1% on average, in 82 of our bare films.", "On average over the 83 of our bare TiO2 films that had both, one-shot HSE06 differs from self-consistent HSE06 by 1.2% in the energy for each area, -0.04 eV (-0.4%) in the ionisation energy and +0.40 eV (+10.1%) in the gap.", "All these functionals put the anatase, brookite and α-PbO₂-type crystals under rutile, but calorimetry has the first two 27 and 7 meV per cation over it (Ranade et al., 2002), so comparisons of TiO2's phases are biased against rutile."], "doubts": ["Some of these results are doubtful; see the notes after them."], "thickness_at_the_crystal's_density_nm": 1.51, "r²SCAN+rVV10_phase": "Of the 120 bonds that its middle has as cut, it has broken 0, and it has made 0 new. As vectors they lie 0.05 Å from the crystal's. The coordination there is 6.0. So it keeps its phase.", "energies": {"about": "The film's energy over that of its crystal and the gases, for the area of its two faces, so it's their mean. The cell takes up 20 H2O, as free molecules at 0 K.", "surface_energy_J_per_m2": {"r²SCAN+rVV10": -1.016, "r²SCAN": -0.935, "PBEsol": -1.079, "LDA": -1.638, "one-shot HSE06": -0.732}, "the_compound's_usual_phase": "rutile (P4₂/mnm)", "the_film's_energy_over_that_phase's_crystal_and_the_gases_meV_per_cation": {"r²SCAN+rVV10": -289.4, "r²SCAN": -304.8, "PBEsol": -366.3, "LDA": -495.6, "one-shot HSE06": -296.0}, "its_own_crystal's_part_of_that_meV_per_cation": {"r²SCAN+rVV10": -4.3, "r²SCAN": -42.5, "PBEsol": -63.4, "LDA": -35.8, "one-shot HSE06": -90.5}, "coverage": "13.90 × (H2O taken up) per nm²", "energy_of_the_change_from_the_bare_film_eV": {"for": "each (H2O taken up)", "r²SCAN+rVV10": -0.891, "r²SCAN": -0.771, "PBEsol": -0.796, "LDA": -1.143, "one-shot HSE06": -0.638, "methods_agree_on_the_sign": "yes"}}, "r²SCAN+rVV10_stress": {"about": "The film's stress beyond its crystal's, as the mean of its two faces. It's positive where a face would shrink, and x is along the cell's first axis.", "surface_stress_N_per_m": {"xx": 1.01, "yy": 0.48, "xy": 0.0}}, "levels_eV": {"the_top's_vacuum_over_the_bottom's": {"r²SCAN+rVV10": 0.0, "r²SCAN": 0.0, "PBEsol": 0.0, "LDA": 0.0}, "about_the_edges": "Against the vacuum beside each face. The film's own edges are its last filled and first empty levels, wherever in the film they lie. The crystal's edges are those of the bulk, placed by the mean potential at the middle layers' cations, so they leave out surface states and confinement.", "the_film's_own_edges": {"r²SCAN+rVV10": {"top": {"ionisation_energy": 6.78, "electron_affinity": 4.03}, "bottom": {"ionisation_energy": 6.78, "electron_affinity": 4.03}, "gap": 2.75}, "one-shot HSE06": {"top": {"ionisation_energy": 7.48, "electron_affinity": 3.22}, "bottom": {"ionisation_energy": 7.48, "electron_affinity": 3.21}, "gap": 4.26}}, "the_crystal's_edges": {"r²SCAN+rVV10": {"top": {"ionisation_energy": 6.78, "electron_affinity": 4.23}, "bottom": {"ionisation_energy": 6.78, "electron_affinity": 4.23}, "gap": 2.55}, "one-shot HSE06": {"top": {"ionisation_energy": 7.48, "electron_affinity": 3.42}, "bottom": {"ionisation_energy": 7.47, "electron_affinity": 3.42}, "gap": 4.06}}, "change_in_the_crystal's_ionisation_energy_from_the_bare_film_as_the_faces'_mean": {"r²SCAN+rVV10": -0.63, "one-shot HSE06": -0.63, "methods_agree_on_the_sign": "yes"}}, "r²SCAN+rVV10_structure": {"about": "Coordinations are Hoppe's effective ones, with their weighted bond lengths. An anion's charge is Bader's, with its hydrogens'. A face's anions are those down to 1.2 Å under its outer layer of cations.", "space_group_within_0.05_A": "P2_1", "its_cut_leaves_two_like_faces": true, "the_crystal": {"coordination": 6.0, "bond_A": 1.945, "bader_charge_e": 2.36, "anions": ["8 O on 3 cations at 1.95 Å, -1.18 e"]}, "layers_of_cations_from_the_top": {"coordination": [5.8, 5.9, 6.0, 6.0, 6.0, 6.0, 5.9, 5.8], "bond_A": [1.947, 1.945, 1.945, 1.945, 1.945, 1.945, 1.945, 1.947], "bader_charge_e": [2.37, 2.36, 2.36, 2.36, 2.36, 2.36, 2.36, 2.37]}, "spacings_between_them_A": [1.936, 1.859, 1.912, 1.867, 1.912, 1.859, 1.937], "their_changes_from_the_crystal's_percent": [2.6, -1.5, 1.3, -1.1, 1.3, -1.5, 2.6], "each_face's_anions_and_any_foreign_ones_inside": {"top": ["1 O on 2 cations at 1.85 Å, -1.11 e", "4 O on 3 cations at 1.97 Å, -1.19 e", "3 OH on 1 cation at 1.94 Å, -0.62 e", "3 OH on 2 cations at 1.97 Å, -0.59 e", "6 OH2 on 0 cations, +0.01 e", "1 OH2 on 1 cation at 2.14 Å, +0.01 e"], "bottom": ["1 O on 2 cations at 1.85 Å, -1.11 e", "4 O on 3 cations at 1.97 Å, -1.19 e", "3 OH on 1 cation at 1.94 Å, -0.62 e", "3 OH on 2 cations at 1.97 Å, -0.59 e", "6 OH2 on 0 cations, +0.01 e", "1 OH2 on 1 cation at 2.14 Å, +0.01 e"]}, "cell_A": [[7.549, 0.0, 0.0], [0.0, 9.53, 0.0], [0.0, 0.0, 35.3]], "fractional_positions": {"H": "0.6036 0.2981 0.8016; 0.2170 0.9191 0.7983; 0.0952 0.2074 0.7924; 0.2552 0.6035 0.7772; 0.1399 0.7306 0.7712; 0.1032 0.3423 0.7678; 0.0794 0.9395 0.7672; 0.6409 0.3885 0.7654; 0.4272 0.7401 0.7598; 0.3073 0.0733 0.7558; 0.8530 0.5322 0.7554; 0.3616 0.4138 0.7551; 0.4683 0.1826 0.7531; 0.9081 0.1651 0.7530; 0.8510 0.8097 0.7494; 0.6077 0.6602 0.7493; 0.7805 0.1660 0.7194; 0.4686 0.0146 0.7086; 0.9470 0.0180 0.7078; 0.2903 0.2260 0.7074; 0.9598 0.7260 0.2928; 0.3031 0.5180 0.2925; 0.7814 0.5146 0.2916; 0.4694 0.6662 0.2808; 0.6424 0.1602 0.2509; 0.3993 0.3097 0.2509; 0.3422 0.6651 0.2471; 0.7819 0.6827 0.2470; 0.8887 0.9138 0.2451; 0.3970 0.0323 0.2448; 0.9428 0.5734 0.2445; 0.8230 0.2400 0.2404; 0.6096 0.8889 0.2348; 0.1709 0.4396 0.2330; 0.1470 0.8421 0.2322; 0.1102 0.2307 0.2290; 0.9950 0.1035 0.2231; 0.1550 0.7070 0.2077; 0.0332 0.4190 0.2020; 0.6484 0.7997 0.1984", "O": "0.2471 0.7021 0.7851; 0.1589 0.9923 0.7840; 0.0223 0.2809 0.7818; 0.5549 0.3207 0.7773; 0.2598 0.4635 0.7446; 0.5386 0.7474 0.7445; 0.7387 0.5128 0.7443; 0.9704 0.7829 0.7426; 0.3876 0.1229 0.7381; 0.8396 0.1004 0.7368; 0.2491 0.7088 0.6921; 0.0006 0.5391 0.6909; 0.7394 0.2995 0.6874; 0.4989 0.9500 0.6873; 0.4999 0.5400 0.6872; 0.2496 0.2913 0.6872; 0.0061 0.9599 0.6869; 0.7515 0.7123 0.6839; 0.2459 0.4593 0.6350; 0.7489 0.0438 0.6348; 0.0093 0.7948 0.6341; 0.9980 0.2104 0.6339; 0.7575 0.4631 0.6338; 0.4990 0.2089 0.6337; 0.4921 0.7919 0.6332; 0.2497 0.0455 0.6330; 0.5006 0.5444 0.5809; 0.7509 0.7116 0.5808; 0.7470 0.2959 0.5806; 0.2502 0.2955 0.5803; 0.0010 0.5451 0.5803; 0.5019 0.9600 0.5802; 0.9969 0.9605 0.5801; 0.2506 0.7103 0.5796; 0.2507 0.4612 0.5271; 0.9996 0.2113 0.5271; 0.2495 0.0448 0.5270; 0.7512 0.4617 0.5270; 0.4992 0.2110 0.5269; 0.0006 0.7950 0.5268; 0.7495 0.0455 0.5267; 0.5013 0.7949 0.5264; 0.7489 0.2949 0.4738; 0.5007 0.5454 0.4735; 0.2495 0.2950 0.4735; 0.7509 0.7109 0.4733; 0.4990 0.9617 0.4732; 0.0007 0.5448 0.4732; 0.2505 0.7113 0.4731; 0.9993 0.9612 0.4731; 0.9995 0.2103 0.4206; 0.2533 0.4605 0.4201; 0.7481 0.4600 0.4200; 0.2491 0.0451 0.4199; 0.0000 0.7955 0.4199; 0.5031 0.7958 0.4196; 0.4992 0.2116 0.4195; 0.7495 0.0444 0.4193; 0.0005 0.5454 0.3672; 0.7580 0.2919 0.3670; 0.7512 0.7089 0.3665; 0.4925 0.9631 0.3664; 0.2521 0.7104 0.3663; 0.2410 0.2948 0.3661; 0.5012 0.5438 0.3654; 0.0042 0.9593 0.3652; 0.4987 0.2122 0.3163; 0.2441 0.4599 0.3133; 0.0006 0.7912 0.3130; 0.7502 0.0400 0.3130; 0.7512 0.4500 0.3129; 0.5107 0.7995 0.3128; 0.2495 0.0391 0.3093; 0.0011 0.2088 0.3081; 0.4105 0.6006 0.2634; 0.8625 0.6231 0.2621; 0.2799 0.2829 0.2576; 0.5113 0.0128 0.2559; 0.7115 0.2474 0.2557; 0.9905 0.9634 0.2556; 0.6959 0.8214 0.2229; 0.2278 0.7808 0.2181; 0.0912 0.4923 0.2163; 0.0030 0.2021 0.2152", "Ti": "0.2448 0.4973 0.6914; 0.0039 0.7539 0.6889; 0.7483 0.4921 0.6885; 0.5087 0.7458 0.6842; 0.7494 0.2553 0.6358; 0.9965 0.0032 0.6327; 0.2488 0.2525 0.6325; 0.4974 0.0036 0.6325; 0.2499 0.5031 0.5820; 0.0011 0.7532 0.5811; 0.7515 0.5025 0.5811; 0.5009 0.7512 0.5788; 0.7494 0.2532 0.5281; 0.2493 0.2538 0.5262; 0.4994 0.0036 0.5260; 0.9995 0.0031 0.5259; 0.2507 0.5031 0.4743; 0.7508 0.5035 0.4742; 0.0008 0.7538 0.4740; 0.5007 0.7532 0.4721; 0.7491 0.2512 0.4215; 0.4986 0.0025 0.4192; 0.2489 0.2532 0.4191; 0.0002 0.0031 0.4182; 0.7529 0.5036 0.3677; 0.0013 0.7525 0.3677; 0.2538 0.5032 0.3675; 0.5007 0.7553 0.3644; 0.7416 0.2458 0.3160; 0.5018 0.9921 0.3117; 0.2463 0.2539 0.3113; 0.0052 0.9972 0.3088"}}, "notes_on_the_results": {"doubts": ["Some of its molecules are on no cation, and can turn at little cost, so its levels and the vacuum's step are those of just one of many nearly tied arrangements."]}, "run_times": ["a crystal's r²SCAN+rVV10 relaxation in VASP, with steps from PET-MAD, 2 runs (6 atoms): 218 to 370 s each on 8 vCPUs (AMD EPYC, Intel Xeon).", "a search of the faces with the learned potential PET-MAD, 5 runs (48 to 156 atoms): 170 to 1,681 s each on 16 vCPUs (AMD EPYC, Intel Xeon).", "a film's r²SCAN+rVV10 relaxation in VASP, with steps from PET-MAD (48 atoms): 878 s on 16 vCPUs (AMD EPYC).", "a film's r²SCAN+rVV10 relaxation in VASP, with steps from PET-MAD, 11 runs (156 atoms): 1,567 to 4,334 s each on 32 vCPUs (AMD EPYC, Intel Xeon).", "relaxations with the learned potential PET-MAD (156 atoms): 115 s on 8 vCPUs (Intel Xeon).", "a film's single points in VASP, in r²SCAN+rVV10, r²SCAN, PBEsol and the LDA, with Bader's charges by critic2 (156 atoms): 7,919 s on 32 vCPUs (Intel Xeon).", "a film's one-shot HSE06 single point in VASP, after one in r²SCAN+rVV10 (156 atoms): 7,659 s on 32 vCPUs (AMD EPYC).", "a crystal's single points in VASP, in r²SCAN+rVV10, r²SCAN, PBEsol and the LDA, with Bader's charges by critic2, 4 runs (6 to 12 atoms): 139 to 361 s each on 8 vCPUs (AMD EPYC).", "a crystal's one-shot HSE06 single point in VASP, after one in r²SCAN+rVV10 (12 atoms): 344 s on 16 vCPUs (AMD EPYC).", "a crystal's one-shot HSE06 single point in VASP, after one in r²SCAN+rVV10, 3 runs (6 atoms): 133 to 351 s each on 8 vCPUs (AMD EPYC).", "a film's single points in VASP, in r²SCAN+rVV10, r²SCAN, PBEsol and the LDA, with Bader's charges by critic2 (48 atoms): 1,056 s on 16 vCPUs (AMD EPYC).", "a film's one-shot HSE06 single point in VASP, after one in r²SCAN+rVV10 (48 atoms): 1,343 s on 16 vCPUs (Intel Xeon).", "a molecule's r²SCAN+rVV10 relaxation in VASP, and its single points in the other functionals (3 atoms): 457 s on 16 vCPUs (AMD EPYC)."]}